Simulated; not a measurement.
{"reaction": "ZnMe(NEtMe) → ZnMe + NEtMe", "what": "Loss of NEtMe from (ethylmethylamido)(methyl)zinc as a radical, in the gas", "ligands": {"Me": "methyl", "NEtMe": "ethylmethylamido"}, "about": "Each species is calculated as one uncharged molecule in vacuum, in its lowest form found, whatever its form in a real solid, liquid or vapour. Molecules are chosen to fill series, and some have never been made.", "series": ["Loss of NEtMe from MMe(NEtMe) as a radical, in the gas", "Loss of X from ZnMeX as a radical, in the gas", "Loss of NEtMe from Zn(NEtMe)Z as a radical, in the gas"], "method": {"program": "The DFT code, in Gaussian basis sets, with all electrons and scalar relativity (X2C).", "structures": "Shapes, conformers and spins were searched with the learned potential OrbMol-v2. The lowest few of each spin were then relaxed in PBE0-D3(BJ), which also gave the harmonic vibrations. That used x2c-TZVPPall on C and H, and the energies' basis on other atoms.", "energies": "Single points on those structures, each with a search for lower electronic states, in x2c-TZVPPall (quadruple zeta from K on) with added diffuse functions, and with no counterpoise correction. Open shells are unrestricted, and so is a singlet where that lowers it. Each species has the spin that is lowest in ωB97M-V, which is the main method. ωB97M(2) is a double hybrid.", "CCSD(T)": "On restricted Hartree–Fock orbitals, in x2c-TZVPPall, plus MP2's change on going to x2c-QZVPPall with added diffuse functions. Hf to Hg instead have cc-pwCVTZ-PP and cc-pwCVQZ-PP, with core potentials. The valence is correlated, with any shells just under it, and the rest is frozen. It isn't extrapolated to a complete basis.", "thermal_terms": "An ideal gas at 1 bar, of rigid rotors with PBE0-D3(BJ)'s unscaled harmonic vibrations. The entropy of modes under about 100 cm⁻¹ is damped by Grimme's formula. Only one conformer counts, so entropies and free energies of floppy molecules are rough. All the methods share these terms, and the spin–orbit shift.", "charges_and_bond_orders": "Intrinsic charges and spin populations come from the DFT code's own form of intrinsic atomic orbitals, and bond orders are Wiberg–Mayer indices in similar orbitals.", "spin_orbit_coupling": "Only degenerate radicals' first-order lowering is counted, from their PBE0 orbitals, or for a free atom from the DFT code's built-in PBE atom."}, "check_against_measurements": "This reaction counts as unchecked, as the check had too few cases like it. On 36 measured main-group bond enthalpies (nearly all to H, halogens or alkyls, and none of them to Ga or In), ωB97M-V is off by a mean of 10 kJ/mol (3.1%), and passes the marks that were set beforehand.", "check_of_the_search": "Of 139 random reactions that were searched again, with 2.5 times the effort and other random starts, 0 of 263 species and 2 of 32 saddles came out over 4 kJ/mol lower. The largest fall in a barrier was 41 kJ/mol (13%). The reaction enthalpies moved by a mean of 0.1 kJ/mol (0.04%). That leaves out 1 whose repeat hadn't ended.", "products_less_reactants": {"enthalpy_at_298_K_kJ_per_mol": {"ωB97M-V": 292.4, "PBE0-D3(BJ)": 277.6, "r²SCAN-D4": 273.9, "ωB97M(2)": 305.0, "CCSD(T)": 315.2}, "agreement": "The 5 values agree on its sign. They span 41 kJ/mol, or 14% of ωB97M-V's.", "its_parts_kJ_per_mol": {"ωB97M-V electronic energy": 304.3, "spin–orbit shift": 0.0, "PBE0-D3(BJ) zero-point energy": -13.1, "heating to 298 K": 1.2}, "PBE0-D3(BJ)_entropy_at_298_K_J_per_mol_K": 164, "ωB97M-V_Gibbs_energy_at_1_bar_kJ_per_mol": {"298 K": 244, "500 K": 209, "700 K": 175}, "D3(BJ)_dispersion's_part_of_PBE0's_value_kJ_per_mol": 9.3}, "the_broken_bond_in_PBE0-D3(BJ)": {"ligand": "NEtMe", "distances_Å": {"Zn–N": 1.811}, "bond_order": 0.47, "relaxed_force_constant_N_per_m": 336, "ligand's_intrinsic_charge_e": -0.71, "ligand's_Bader_charge_e": -0.55, "electronic_energy_to_part_the_unrelaxed_fragments_kJ_per_mol": 295, "their_relaxation_afterwards_kJ_per_mol": {"the rest": -5, "the ligand": -1}}, "ceilings_on_the_rate": {"method": "A rough ceiling, as no path was searched: the equilibrium constant, times the rate at which the two products would rejoin if every collision of hard spheres 5 Å across did so, and at most kT/h. A barrier to rejoining, a change of spin or the need to line up makes the real rate lower, perhaps by powers of ten. It's the forward rate alone, in the high-pressure limit, so a small molecule at a reactor's pressure can be far slower, and a surface far faster. The rates aren't checked against measurements, and an error of 10 kJ/mol changes one 8-fold at 300 °C. The methods share their entropies, whose error can be tenfold too, and isn't in the spread.", "200 °C": {"log10_of_the_rate_per_s": {"ωB97M-V": -13.8, "PBE0-D3(BJ)": -12.1, "r²SCAN-D4": -11.7, "ωB97M(2)": -15.2, "CCSD(T)": -16.3}, "spread_across_methods_in_powers_of_ten": 4.6, "in_ωB97M-V": {"set_by": "the products' parting", "ΔH_kJ_per_mol": 291, "log10_of_the_prefactor_of_exp(−ΔH/RT)_per_s": 18.4}}, "300 °C": {"log10_of_the_rate_per_s": {"ωB97M-V": -8.1, "PBE0-D3(BJ)": -6.8, "r²SCAN-D4": -6.4, "ωB97M(2)": -9.3, "CCSD(T)": -10.2}, "spread_across_methods_in_powers_of_ten": 3.8, "in_ωB97M-V": {"set_by": "the products' parting", "ΔH_kJ_per_mol": 290, "log10_of_the_prefactor_of_exp(−ΔH/RT)_per_s": 18.3}}, "400 °C": {"log10_of_the_rate_per_s": {"ωB97M-V": -4.2, "PBE0-D3(BJ)": -3.0, "r²SCAN-D4": -2.7, "ωB97M(2)": -5.1, "CCSD(T)": -5.9}, "spread_across_methods_in_powers_of_ten": 3.2, "in_ωB97M-V": {"set_by": "the products' parting", "ΔH_kJ_per_mol": 289, "log10_of_the_prefactor_of_exp(−ΔH/RT)_per_s": 18.3}}}, "species": [{"species": "ZnMe(NEtMe)", "name": "(ethylmethylamido)(methyl)zinc", "formula": "C4H11NZn", "spin": "singlet", "starts_relaxed": {"by the learned potential": 32, "by DFT, until clearly higher": 1}, "in_PBE0-D3(BJ)": {"bonds_to_the_centre": [{"ligand": "Me", "count": 1, "distances_Å": {"Zn–C": 1.911}, "bond_order": 0.64, "relaxed_force_constant_N_per_m": 242, "ligand's_intrinsic_charge_e": -0.54}, {"ligand": "NEtMe", "count": 1, "distances_Å": {"Zn–N": 1.811}, "bond_order": 0.47, "relaxed_force_constant_N_per_m": 336, "ligand's_intrinsic_charge_e": -0.71}], "angles_degrees": {"C–Zn–N": [179]}, "centre's_charge_e": {"intrinsic": 1.25, "Bader": 0.92}, "dipole_moment_D": 0.24, "highest_filled_level_eV": -5.55, "orbital_gap_eV": 5.24, "zero_point_energy_kJ_per_mol": 380.4, "entropy_at_298_K_J_per_mol_K": 405, "strongest_harmonic_infrared_bands_[cm⁻¹,km/mol]": [[1219, 69], [1281, 76], [2937, 168], [2950, 193], [3088, 61]], "atoms_Å": "Zn 0.000 0.000 0.000; C -0.831 -0.445 -1.662; H -1.747 -1.018 -1.503; H -0.166 -1.036 -2.294; H -1.096 0.463 -2.208; C 1.103 2.687 0.802; C 1.291 1.687 1.923; N 0.778 0.389 1.588; C 0.947 -0.569 2.646; H 1.623 2.361 -0.105; H 1.499 3.666 1.073; H 0.042 2.814 0.565; H 2.364 1.626 2.172; H 0.798 2.072 2.832; H 0.431 -0.261 3.569; H 0.547 -1.546 2.364; H 2.007 -0.715 2.908"}}, {"species": "ZnMe", "name": "methylzinc", "formula": "CH3Zn", "spin": "doublet", "⟨S²⟩_in_ωB97M-V": 0.756, "starts_relaxed": {"by the learned potential": 16, "by DFT, until clearly higher": 3}, "in_PBE0-D3(BJ)": {"bonds_to_the_centre": [{"ligand": "Me", "count": 1, "distances_Å": {"Zn–C": 2.005}, "bond_order": 0.64, "relaxed_force_constant_N_per_m": 138, "ligand's_intrinsic_charge_e": -0.57}], "centre's_charge_e": {"intrinsic": 0.57, "Bader": 0.32}, "centre's_intrinsic_spin_population": 0.57, "dipole_moment_D": 0.25, "highest_filled_level_eV": -5.12, "orbital_gap_eV": 2.98, "zero_point_energy_kJ_per_mol": 89.6, "entropy_at_298_K_J_per_mol_K": 254, "strongest_harmonic_infrared_bands_[cm⁻¹,km/mol]": [[452, 9], [1099, 5], [1432, 8], [3048, 14], [3156, 14]], "atoms_Å": "Zn 0.000 0.000 0.000; C -0.576 1.167 -1.526; H -1.552 1.592 -1.293; H -0.636 0.559 -2.429; H 0.159 1.962 -1.656"}}, {"species": "NEtMe", "name": "ethylmethylaminyl radical", "formula": "C3H8N", "smiles": "CC[N]C", "spin": "doublet", "⟨S²⟩_in_ωB97M-V": 0.754}], "run_times": ["search over shapes, conformers and spins, with the learned potential OrbMol-v2, 3 runs (5 to 17 atoms): 18 to 44 s each on 4 vCPUs (AMD EPYC, Intel Xeon).", "PBE0-D3(BJ) relaxations and vibrations, in the DFT code (17 atoms): 120 s on 8 vCPUs (AMD EPYC).", "single points in four functionals, with PBE0's charges and bond orders, in the DFT code (17 atoms): 71 s on 8 vCPUs (AMD EPYC).", "PBE0-D3(BJ) relaxations and vibrations, in the DFT code, 2 runs (5 to 12 atoms): 32 to 45 s each on 4 vCPUs (AMD EPYC).", "single points in four functionals, with PBE0's charges and bond orders, in the DFT code, 2 runs (5 to 12 atoms): 32 to 47 s each on 4 vCPUs (AMD EPYC).", "CCSD(T) in a triple-zeta basis, and MP2 in a quadruple-zeta one, in the DFT code (17 atoms): 223 s on 16 vCPUs (AMD EPYC).", "CCSD(T) in a triple-zeta basis, and MP2 in a quadruple-zeta one, in the DFT code (5 atoms): 20 s on 4 vCPUs (AMD EPYC).", "CCSD(T) in a triple-zeta basis, and MP2 in a quadruple-zeta one, in the DFT code (12 atoms): 94 s on 8 vCPUs (AMD EPYC).", "PBE0-D3(BJ) single points of the two unrelaxed fragments, in the DFT code (12 atoms): 7 s on 4 vCPUs (AMD EPYC)."]}